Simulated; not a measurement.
{"formula": "Li2HfZrPt2Ga2", "space_group": "P-4m2", "property": "refractive index and optical absorption", "method": {"name": "r²SCAN by independent particles, moved to HSE06's gap, without excitons, local fields, phonons or spin–orbit coupling", "program": "dft", "known_error": "In our tests on 54 crystals with direct gaps over 1.2 eV, it missed the refractive index measured below the gap by 3% on average, while Abbe numbers were about a quarter too high, and absorption near the edge was often only half the measured."}, "notes": ["If p, d or f levels of Pt form a band edge, spin–orbit coupling mixes them, which can brighten a weak or forbidden transition, though not one that parity forbids.", "The onsets share the error of HSE06's gap. In our tests on nine compounds of Pd, Pt or Ir without moments, none an oxide, fluoride or chloride, HSE06 missed the measured gap by 0.3 eV on average, either way.", "The remaining notes are on the crystal's structure and ground state.", "In an intermetallic compound, boride, carbide or silicide of a transition metal, the gap in r²SCAN can be too wide as well as too narrow."], "caution": "Some of these results are doubtful; see the notes after them.", "values": {"refractive_index_at_long_wavelengths": 3.89, "electronic_permittivity": 15.1, "refractive_index_at_589_nm": 4.84, "birefringence_at_long_wavelengths": 0.002, "birefringence_at_589_nm": 0.001, "abbe_number": null, "onset_of_direct_absorption_at_1_per_μm_eV": 2.41, "onset_above_band_gap_eV": 0.63, "onset_of_direct_absorption_at_10_per_μm_eV": 2.5, "direct_absorption_at_589_nm_per_μm": 0.081, "efficiency_of_an_ideal_solar_cell_0.5_μm_thick_by_direct_absorption_percent": 11.0}, "structure": {"cell": {"a": 4.448, "c": 6.293}, "sites": [["Li", "2g", 0, 0.5, 0.2489], ["Hf", "1a", 0, 0, 0], ["Zr", "1c", 0.5, 0.5, 0.5], ["Pt", "2g", 0, 0.5, 0.7529], ["Ga", "1b", 0.5, 0.5, 0], ["Ga", "1d", 0, 0, 0.5]], "relaxed_in": "r²SCAN", "starting_structure": "a calculated one from the Open Quantum Materials Database"}, "ground_state": {"method": "r²SCAN", "program": "dft", "energy_above_hull_meV_per_atom": 0, "magnetic_order": "none"}, "notes_on_the_results": {"notes": ["Every transition is moved up by 0.29 eV, which makes the least direct gap 2.09 eV, as in HSE06. The band gap in HSE06 is 1.78 eV, and without phonons nothing is absorbed between the two.", "The transition across r²SCAN's least direct gap, at Γ, is weak: its Kane energy 2|p|²/m is 0.03 eV, as a mean over polarisations (0.05 across c and 0.00 along c). That is summed over the 3 transitions within about 0.03 eV of the lowest. The first transition at that point whose mean Kane energy is 1 eV or more lies 0.99 eV higher.", "Direct absorption that is under 1 per μm, but can still matter in a thick piece, begins at the least direct gap of 2.09 eV.", "The polarisations' onsets lie close together: their spread, from where one reaches 1 per μm to where all do, is 0.01 eV.", "Up to 9 eV, the mean ε₂, smoothed by 0.1 eV, has peaks of 32 at 2.8 eV, 31 at 3.4 eV, 17 at 4.6 eV and 14 at 6.1 eV.", "Light of 589 nm lies above the direct gap, so the index there is the real part of a complex one, which we haven't tested and which can change fast with the wavelength. The mean index rises by 2.2089 from 656 to 486 nm, for an Abbe number of 1.7, which doesn't count, since the crystal absorbs at or near those wavelengths.", "Sunlight (AM1.5G) offers 20.3 mA/cm² above the band gap of 1.78 eV, of which a film 500 nm thick on a mirror, with no reflection at its front, absorbs 8.2 by direct transitions. With only the radiative loss of a perfect absorber with that gap, a film's efficiency would be 11.0%. With so indirect a gap a real film also absorbs with a phonon's help, as silicon does, and could be far more efficient.", "Spin–orbit coupling, which is left out, narrows the least direct gap by 0.06 eV, and may move the onsets by as much."]}, "run_times": {"this_property": ["HSE06 single point with band energies (8 atoms, 72 k-points, bands at 5 k-points): 28 s on 16 vCPUs (Intel Xeon).", "r²SCAN single point with independent-particle optics (8 atoms, 150 k-points, 75-point k-mesh for the optics, 100 bands, k·p interpolation between the k-points): 66 s on 4 vCPUs (Intel Xeon).", "r²SCAN single point with independent-particle optics (8 atoms, 150 k-points, 1 k-point for the optics, 33 empty bands): 31 s on 4 vCPUs (Intel Xeon).", "Together these used 14 vCPU-minutes."]}}